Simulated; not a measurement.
{"formula": "LaY3Pt2", "space_group": "Pmc2_1", "property": "Bader charges", "method": {"name": "r²SCAN, with Bader's analysis of the density", "program": "our DFT code", "known_error": "In our tests on over 100 crystals, our DFT code's and VASP's mean charges of an element differed by 0.01 e in the median, and by about 0.3 e at most, in perchlorates, where our DFT code's match a calculation with all the electrons."}, "notes": ["Sites are numbered by element in the order of the structure's list, and are given only where an element's atoms differ by 0.05 e or more.", "A Bader charge is not an oxidation state: in a salt it's usually smaller, and in an alloy it also counts how the atoms share the space.", "Our own script averages the atoms' charges, and gives any maximum of the density on a bond between two like atoms of a non-metal or metalloid to those atoms.", "Electrons between the atoms, as in an electride, count as an atom's unless the density has a maximum there.", "The values leave out spin–orbit coupling."], "structure": {"cell": {"a": 4.853, "b": 8.93, "c": 7.219}, "sites": [["La", "2a", 0, 0.0821, 0], ["Y", "2a", 0, 0.3405, 0.3643], ["Y", "2b", 0.5, 0.1752, 0.6444], ["Y", "2b", 0.5, 0.4212, 0.0155], ["Pt", "2a", 0, 0.3419, 0.7623], ["Pt", "2b", 0.5, 0.1678, 0.2552]], "relaxed_in": "r²SCAN", "starting_structure": "a calculated one from the Alexandria database"}, "values": {"mean_charges_e": {"La": 1.18, "Y": 1.49, "Pt": -2.82}, "charges_of_unlike_sites_e": {"Pt1": -2.9, "Pt2": -2.75}, "mean_basin_volumes_Å3": {"La": 25.1, "Y": 17.8, "Pt": 39.0}}, "ground_state": {"method": "r²SCAN", "program": "our DFT code", "energy_above_hull_meV_per_atom": 11, "magnetic_order": "none"}, "run_times": {"this_property": ["Our DFT code, r²SCAN single point with Bader charges (12 atoms, 280 k-points): 18 s on 16 vCPUs (AMD EPYC)."]}}